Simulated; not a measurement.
{"material": "amorphous Hf₅₁Al₄₉ oxynitride with 34% N", "nominal_atomic_percent": {"Al": 19.6, "Hf": 20.4, "N": 20.4, "O": 39.6}, "how_its_cells_were_made": "The learned potential PET-MAD-S 1.6 cooled 6 melts of about 100 atoms (starting temperature 4100 to 4500 K) at 91 to 300 K/ps, with its pressure corrected to DFT's, to 45% of their starting temperature, and then to 300 K in a few ps. VASP, in r²SCAN+rVV10 without spin, then relaxed each glass's atoms and volume at 0 K. Springs kept the hot anions from pairing. So fast a quench leaves more disorder than a real glass has, and the composition may really crystallise or unmix.", "cell": "Number 2 of 6. One cell's values scatter about the glass's.", "atoms_in_the_cell": {"Al": 19, "Hf": 21, "N": 21, "O": 39}, "structure": {"method": "A learned potential's quench, last relaxed in r²SCAN+rVV10 by our DFT code.", "cubic_cell_side_angstrom": 10.643, "positions_angstrom": {"Al": [[9.33, 4.76, 3.99], [9.02, 3.98, 1.09], [7.96, 7.94, 10.29], [2.34, 3.36, 8.91], [0.24, 9.54, 2.43], [0.59, 8.17, 0.09], [4.31, 3.77, 4.15], [2.77, 1.33, 4.22], [3.19, 9.85, 1.74], [4.91, 6.94, 9.78], [0.75, 7.11, 3.01], [0.26, 1.37, 7.33], [1.41, 4.05, 6.46], [7.46, 8.59, 5.66], [7.95, 2.57, 5.66], [3.71, 6.85, 3.4], [6.69, 1.44, 3.26], [2.6, 5.58, 0.78], [3.69, 5.03, 7.17]], "Hf": [[4.63, 7.76, 6.61], [5.65, 4.43, 1.58], [9.95, 6.25, 6.21], [5.97, 9.19, 2.69], [10.23, 9.05, 8.05], [6.58, 5.86, 4.6], [5.53, 2.48, 9.01], [3.44, 10.05, 9.11], [3.17, 2.13, 1.02], [1.79, 8.98, 5.75], [9.42, 0.08, 5.3], [7.04, 10.56, 8.0], [4.91, 0.5, 5.98], [10.32, 1.89, 2.57], [8.04, 0.48, 0.38], [8.53, 7.61, 2.86], [8.87, 3.03, 8.75], [0.72, 0.61, 10.3], [0.11, 5.65, 9.22], [7.3, 5.74, 7.78], [1.54, 4.28, 3.73]], "N": [[10.27, 7.9, 1.78], [7.94, 6.86, 6.18], [6.44, 7.86, 4.14], [5.93, 9.28, 6.61], [10.06, 1.22, 8.97], [7.33, 8.33, 1.37], [2.19, 6.05, 2.6], [9.24, 5.08, 7.81], [0.48, 10.46, 6.43], [7.37, 1.59, 9.43], [1.23, 9.51, 9.37], [0.12, 4.53, 5.28], [2.94, 4.5, 5.39], [10.21, 3.99, 2.59], [9.7, 7.61, 9.61], [9.92, 4.05, 10.16], [0.5, 7.71, 6.86], [4.88, 0.68, 8.16], [1.73, 4.97, 8.04], [4.96, 5.44, 3.41], [8.53, 9.72, 6.86]], "O": [[6.71, 1.57, 6.42], [4.22, 6.48, 8.21], [2.45, 3.96, 0.05], [1.23, 8.62, 3.82], [3.24, 0.7, 2.67], [6.72, 6.88, 9.4], [1.58, 9.46, 1.27], [3.44, 7.58, 5.03], [1.55, 2.5, 7.31], [3.29, 3.42, 2.66], [5.0, 2.89, 0.31], [7.38, 4.61, 0.8], [10.55, 0.16, 3.59], [3.21, 8.97, 7.31], [4.09, 8.47, 2.42], [4.2, 2.17, 4.96], [3.05, 10.59, 5.27], [6.68, 0.42, 1.81], [5.48, 5.62, 6.37], [1.29, 2.25, 4.03], [5.94, 3.03, 3.12], [1.5, 6.64, 10.53], [4.03, 3.62, 8.21], [8.29, 1.62, 4.14], [6.89, 3.81, 8.2], [3.79, 0.16, 0.39], [4.42, 5.86, 0.49], [4.46, 8.59, 9.87], [5.9, 0.1, 4.15], [10.06, 6.56, 4.07], [8.67, 2.22, 1.35], [7.97, 5.67, 3.11], [7.73, 9.59, 9.62], [9.92, 10.62, 1.1], [7.93, 4.22, 5.13], [9.39, 2.06, 6.55], [2.41, 1.65, 9.63], [1.16, 1.81, 1.3], [8.65, 9.13, 4.27]]}}, "density": {"method": "The volume that VASP's r²SCAN+rVV10 gave after the learned potential's quench.", "known_error": "It was 4% from the measured density (root mean square) in 45 oxide glasses and dense films.", "g_per_cm3": 7.13}, "thermal_conductivity": {"method": "Calculated by the harmonic theory of Allen and Feldman, in r²SCAN+rVV10 without spin, by our plane-wave PAW DFT code. That relaxed the cell's atoms again at its volume, to 0.003 eV/Å, and found its force constants by perturbation theory, at 500 eV and Γ. They were interpolated to 4×4×4 wavevectors, with the long-ranged forces of the Born charges. A mode's diffusivity sums its couplings to the others by the heat flux, and we gave that sum's delta function a Gaussian's standard deviation of 1.3 meV, which is four spacings of the lower half of the modes. The modes have Bose–Einstein statistics, and the structure is frozen at every temperature. Anharmonicity, the long free paths of sound waves, any electrons' heat and a film's interfaces are left out.", "known_error": "It usually reads low, and it failed its check on films. For about 55 bulk oxide glasses at room temperature, it gave a median 0.8 of the measured value, and 0.65 to 1.1 for eight in ten. About a quarter of those were measured as diffusivities, which we multiplied by our own heat capacities. For 19 oxide and nitride films the median was 0.8 too, but that range was 0.5 to 1.6, and it predicted the changes between one laboratory's films no better than assuming none. In–Zn and In–Ga–Zn oxides read 0.45 to 0.75, and no oxide of Hf or Zr could be checked. Other temperatures are nearly unchecked, and the cold values can be much lower still, as Si₃N₄'s was at 100 K.", "at_300_k_w_per_m_k": 0.76, "along_x_y_and_z_at_300_k_w_per_m_k": [0.75, 0.745, 0.785], "by_temperature_w_per_m_k": {"100 K": 0.339, "150 K": 0.481, "200 K": 0.599, "250 K": 0.691, "300 K": 0.76, "400 K": 0.852, "500 K": 0.905, "600 K": 0.938}}, "dielectric_response": {"method": "Perturbation theory in r²SCAN+rVV10 by our DFT code, on a shifted 2×2×2 mesh, with the ions' part from the harmonic modes at Γ. One soft mode can dominate that part in a cell.", "known_error": "These weren't themselves checked against measurements. In 356 oxide cells both constants were a median 2% above those of a method in VASP, whose static constant erred by about 25% against measured oxides. That one was 1.6 to 1.8 times too high for five of nine films with much La or Zr, and only 0.4 to 0.6 of the four highest measured constants, those of Nb₂O₅, SrTa₂O₆, LaLuO₃ and a bismuth borate.", "electronic_dielectric_constant": 4.53, "static_dielectric_constant": 16.9, "mean_born_charges_e": {"Al": 2.91, "Hf": 4.6, "N": -2.88, "O": -2.34}}, "notes_on_the_results": {"remarks": ["1 of the 6 melts showed Bragg peaks at first, and ended amorphous only when cooled again, faster."]}, "run_times": ["r²SCAN+rVV10 relaxation, perturbation theory with a field and Allen–Feldman sums in our DFT code (100 atoms): 618 s on 16 vCPUs (AMD EPYC)."]}